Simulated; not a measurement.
{"formula": "TaNb2Mn", "space_group": "I4/mmm", "property": "electric field gradients and quadrupole couplings", "method": {"name": "r²SCAN", "program": "dft", "known_error": "In our tests on 74 crystals, 83 quadrupole couplings of various elements lay typically 10% from the measured ones, and within 25% four times in five, though small ones can be far off."}, "notes": ["The gradients are for atoms at rest. Vzz is the tensor's principal value of largest size. A coupling is the size of eQVzz/h, for the isotope's tabulated quadrupole moment Q (Stone, IAEA, INDC(NDS)-0833, 2021). A site's number counts its element's sites in the structure's order.", "Spin–orbit coupling is left out, which can move the gradients at and beside Ta. In our tests it moved some heavy elements' by next to nothing, and Bi's in Bi₂Se₃ by over half."], "caution": "Some of these results are doubtful; see the notes after them.", "structure": {"cell": {"a": 4.451, "c": 13.022}, "sites": [["Ta", "4e", 0, 0, 0.1354], ["Nb", "4c", 0, 0.5, 0], ["Nb", "4e", 0, 0, 0.3659], ["Mn", "4d", 0, 0.5, 0.25]], "relaxed_in": "r²SCAN", "starting_structure": "a calculated one from the Alexandria database"}, "values": {"sites": {"Ta": {"Vzz_1e21_V_per_m2": 4.79, "asymmetry": 0.0, "isotope": "181Ta", "quadrupole_coupling_size_MHz": 367, "highest_NQR_line_MHz": 78.7}, "Nb1": {"Vzz_1e21_V_per_m2": 2.95, "asymmetry": 0.77, "Vzz_axis": "along c", "isotope": "93Nb", "quadrupole_coupling_size_MHz": 22.8, "highest_NQR_line_MHz": 3.61}, "Nb2": {"Vzz_1e21_V_per_m2": 2.37, "asymmetry": 0.0, "Vzz_axis": "along c (towards a neighbouring Ta)", "isotope": "93Nb", "quadrupole_coupling_size_MHz": 18.3, "highest_NQR_line_MHz": 3.05}, "Mn": {"Vzz_1e21_V_per_m2": -3.29, "asymmetry": 0.0, "isotope": "55Mn", "quadrupole_coupling_size_MHz": 26.3, "highest_NQR_line_MHz": 7.88}}}, "ground_state": {"method": "r²SCAN", "program": "dft", "energy_above_hull_meV_per_atom": 103, "magnetic_order": "none"}, "notes_on_the_results": {"notes": ["By Löwdin's projections, Nb1's d orbitals hold 4.43 electrons, and dxy + dx²−y² − (dxz + dyz)/2 − dz² is 0.00, with z along the axis of Vzz; Nb2's d orbitals hold 4.36 electrons, and dxy + dx²−y² − (dxz + dyz)/2 − dz² is +0.01, with z along the axis of Vzz. These counts move charge from anions to cations, so they compare only between sites with like neighbours, and to about 0.03 electron. A positive imbalance makes Vzz more positive, but uneven p orbitals, which aren't counted, often outweigh it.", "At Ta and Mn, a coarser mesh of k-points may change the gradient by up to a quarter, or by 0.04 × 10²¹ V/m² where it is small."]}, "run_times": {"this_property": ["r²SCAN single point with electric field gradients (8 atoms, 3,087 k-points): 13 s on 16 vCPUs (AMD EPYC).", "r²SCAN single point with electric field gradients (8 atoms, 1,600 k-points): 29 s on 4 vCPUs (AMD EPYC).", "r²SCAN single point (8 atoms, 800 k-points): 23 s on 4 vCPUs (AMD EPYC).", "Together these used 6.9 vCPU-minutes."]}}